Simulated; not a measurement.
{"formula": "HgCdTe2", "space_group": "P-4m2", "property": "point defect", "of": {"defect": "F on Te's site"}, "method": {"name": "HSE06 supercell at one k-point, with the atoms held where r²SCAN+rVV10 left them after a search in PBEsol, and corrected for its size", "program": "VASP 6.6.1, with our DFT code for the band gap and the permittivities, and pydefect 0.10.1 for the correction", "known_error": "Twenty donors' levels were 0.13 eV from measured ones on average, but the eight deeper than 0.1 eV were 0.3 off and the worst 1.2."}, "notes": ["Charges from +1 to −1 were calculated, in a supercell of 48 atoms whose images lie 12.2 Å apart. There, at one mean-value k-point, away from Γ, VASP relaxed ten defect structures with PBEsol, and then, with r²SCAN+rVV10, the best at each charge that the defect held. A relaxation stops, often at its first step in the second functional, once it is predicted to gain under 4 meV more in the first or 8 meV in the second, and that gain is counted. One that runs out of steps may have up to 50 meV left. The size correction (after Kumagai and Oba) uses a static permittivity of 15.3 to 17.5 by axis. Across a direct gap of only 0.34 eV that permittivity may be too large, and so the correction too small.", "A shallow level's depth isn't the hybrid's own, since the model takes its mass and permittivity from the study in r²SCAN.", "The remaining notes are on the crystal's structure and ground state.", "The ground state's two gaps alone don't show whether spin–orbit coupling has inverted the bands.", "With spin–orbit coupling a gap in r²SCAN+rVV10 is usually too narrow, unless the bands are inverted, so it needn't be nearer the real one than the gap without."], "caution": "Some of these results are doubtful; see the notes after them.", "values": {"host_band_gap_eV": 0.72, "stable_charges": [1, 0], "transition_levels": [{"charges": "+1/0", "above_valence_band_eV": 0.72, "below_conduction_band_eV": 0.0, "kind": "shallow donor"}]}, "structure": {"cell": {"a": 4.615, "c": 6.511}, "sites": [["Hg", "1a", 0, 0, 0], ["Cd", "1c", 0.5, 0.5, 0.5], ["Te", "2g", 0, 0.5, 0.2511]], "relaxed_in": "r²SCAN+rVV10", "starting_structure": "an ordered model of a disordered alloy, made by putting other elements into a structure from the Materials Project or the Crystallography Open Database and relaxing it with the learned potential PET-OMat"}, "ground_state": {"method": "r²SCAN+rVV10", "program": "our DFT code", "energy_above_hull_meV_per_atom": 5, "magnetic_order": "none"}, "notes_on_the_results": {"notes": ["VASP then ran HSE06 on two of the defect's structures and on the perfect cell, with the atoms held. Those are the states that were stable in r²SCAN or might become so, and the hybrid hasn't tested any other charge. The valence-band top is the perfect cell's highest level, moved by r²SCAN's step from its k-point to the true top, and the gap of 0.7 eV is HSE06's by our DFT code. These values leave out spin–orbit coupling, which narrows the ground state's gap by 0.24 eV.", "As the Fermi level rises through the gap, the defect's charge goes from +1 to 0. (+1/0) is shallow: no deeper state of its electron was found, and a hydrogen-like model with a calculated band mass of 0.063 free-electron masses binds it by under 0.01 eV. No negative state was found to be stable in the gap (though the crossing (+1/−1) lies only 0.25 eV inside the conduction band).", "Counting from the valence-band top, the study from r²SCAN+rVV10's energies, in the same gap, has (+1/−1) at 0.68 eV.", "At a charge of +1, it has 2 Cd at 2.19 Å, where Te had 2 Cd at 2.82 Å and 2 Hg at 2.83 Å, and lies 1.0 Å off the site.", "A DX centre isn't ruled out, since the search has missed that deep state of charge −1 in other such donors. With so narrow a gap in r²SCAN the bands are far from parabolic, so the band mass is rough, and so is a shallow level's depth. Only the nearest neighbours are listed, so longer bonds may be left out.", "Another form of this crystal is 1 meV per atom lower, so this one may be unstable to a distortion that this supercell can't hold.", "The remaining notes are on the crystal's structure and ground state.", "In r²SCAN+rVV10, a gap as narrow as this crystal's is often half the real one, or less."]}, "run_times": {"this_property": ["Our DFT code, r²SCAN single point, 2 runs (4 atoms): 6 s (64 k-points) and 9 s (256 k-points) on 4 vCPUs (AMD EPYC).", "Our DFT code, r²SCAN single point with band energies, 4 runs (4 atoms): from 7 s (150 k-points, bands at 3 k-points) to 12 s (150 k-points, bands at 90 k-points) on 4 vCPUs (AMD EPYC), summing to 34 s.", "Our DFT code, HSE06 single point (4 atoms, 108 k-points): 16 s on 16 vCPUs (AMD EPYC).", "Our DFT code, r²SCAN DFPT Γ-point phonons, permittivity and Born charges with their ground state (4 atoms, 256 k-points, 1,372-point k-mesh for the density and further k-points of its own for the field's response): 25 s on 16 vCPUs (AMD EPYC).", "pydefect, finite-size charge corrections, 12 runs: 2 to 3 s each on 4 vCPUs (AMD EPYC), summing to 27 s.", "Its runs, timed or not, include those on the perfect crystal, and the semilocal search for the defect's structures."]}}